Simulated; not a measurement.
{"formula": "Sr2Ir3PdAs4", "space_group": "P-4m2", "property": "Bader charges", "method": {"name": "r²SCAN, with Bader's analysis of the density", "program": "our DFT code", "known_error": "In our tests on over 100 crystals, our DFT code's and VASP's mean charges of an element differed by 0.01 e in the median, and by about 0.3 e at most, in perchlorates, where our DFT code's match a calculation with all the electrons."}, "notes": ["Sites are numbered by element in the order of the structure's list, and are given only where an element's atoms differ by 0.05 e or more.", "A Bader charge is not an oxidation state: in a salt it's usually smaller, and in an alloy it also counts how the atoms share the space.", "Our own script averages the atoms' charges, and gives any maximum of the density on a bond between two like atoms of a non-metal or metalloid to those atoms.", "Electrons between the atoms, as in an electride, count as an atom's unless the density has a maximum there.", "The values leave out spin–orbit coupling."], "structure": {"cell": {"a": 4.42, "c": 9.789}, "sites": [["Sr", "2g", 0, 0.5, 0.2564], ["Ir", "1a", 0, 0, 0], ["Ir", "2g", 0, 0.5, 0.6139], ["Pd", "1b", 0.5, 0.5, 0], ["As", "1c", 0.5, 0.5, 0.5], ["As", "1d", 0, 0, 0.5], ["As", "2g", 0, 0.5, 0.866]], "relaxed_in": "r²SCAN", "starting_structure": "a calculated one from the Alexandria database"}, "values": {"mean_charges_e": {"Sr": 1.41, "Ir": -0.69, "Pd": -0.25, "As": -0.12}, "charges_of_unlike_sites_e": {"Ir1": -0.6, "Ir2": -0.74, "As1": -0.05, "As2": -0.05, "As3": -0.19}, "mean_basin_volumes_Å3": {"Sr": 17.1, "Ir": 22.0, "Pd": 18.9, "As": 18.0}}, "ground_state": {"method": "r²SCAN", "program": "our DFT code", "energy_above_hull_meV_per_atom": 64, "magnetic_order": "none"}, "run_times": {"this_property": ["Our DFT code, r²SCAN single point with Bader charges (10 atoms, 486 k-points): 38 s on 4 vCPUs (AMD EPYC)."]}}